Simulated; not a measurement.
{"formula": "Na2MnH9", "space_group": "P-62m", "property": "band gap", "method": {"name": "HSE06, without phonons or spin–orbit coupling, but for the values that name the coupling", "program": "dft", "known_error": "In our tests on eight compounds of Cr, Fe, Co or Ni without moments, HSE06's gap was always wider than the measured one, by 0.5 to 2.3 eV, about as much as it lay above plain r²SCAN's."}, "structure": {"cell": {"a": 8.295, "c": 4.863}, "sites": [["Na", "3f", 0.4018, 0, 0], ["Na", "3g", 0.735, 0, 0.5], ["Mn", "1a", 0, 0, 0], ["Mn", "2d", "1/3", "2/3", 0.5], ["H", "3f", 0.8175, 0, 0], ["H", "6i", 0.1332, 0, 0.219], ["H", "6k", 0.1409, 0.4973, 0.5], ["H", "12l", 0.2129, 0.6837, 0.2736]], "relaxed_in": "r²SCAN", "starting_structure": "a guess, made by putting other elements into a known structure and scaling its cell"}, "values": {"band_gap_eV": 5.25, "gap_type": "indirect", "valence_top_at": "A", "conduction_bottom_at": "H", "least_direct_gap_eV": 5.3, "least_direct_gap_at": "A", "band_gap_with_spin_orbit_eV": 5.25}, "ground_state": {"method": "r²SCAN", "program": "dft", "energy_above_hull_meV_per_atom": 0, "band_gap_eV": 4.14, "magnetic_order": "none"}, "notes_on_the_results": {"notes": ["Spin–orbit coupling doesn't change the gap in r²SCAN on this structure, and so is taken not to change HSE06's."]}, "run_times": {"this_property": ["HSE06 single point with band energies (36 atoms, 36 k-points, bands at 2 k-points): 52 s on 16 vCPUs (Intel Xeon).", "r²SCAN+SOC single point with band energies (36 atoms, 45 k-points, with a search for the band edges over many further k-points): 57 s on 16 vCPUs (Intel Xeon).", "Together these used 29 vCPU-minutes.", "Of these, the runs added for a study of the band edges with spin–orbit coupling (methods run: r²SCAN+SOC) used 15 vCPU-minutes.", "A calculation may also rest on runs that weren't added for it."]}}